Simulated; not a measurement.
{"formula": "Ba4MgSi2N6", "space_group": "Fddd", "property": "point defect", "of": {"defect": "Mg vacancy"}, "method": {"name": "HSE06 supercell at one k-point, with the atoms held where r²SCAN left them after a search in PBEsol, and corrected for its size", "program": "VASP 6.6.1, with our DFT code for the band gap and the permittivities, and pydefect 0.10.1 for the correction", "known_error": "This sort of defect wasn't checked systematically, but donors' levels deeper than 0.1 eV were 0.3 eV from measured ones on average, and anion vacancies' 0.5 eV."}, "notes": ["Charges from +4 to −2 were calculated, in a supercell of 78 atoms whose images lie 11.4 Å apart. There, at one mean-value k-point, away from Γ, VASP relaxed 27 defect structures with PBEsol, and then, with r²SCAN, the best at each charge that the defect held. A relaxation stops, often at its first step in the second functional, once it is predicted to gain under 4 meV more in the first or 8 meV in the second, and that gain is counted. One that runs out of steps may have up to 50 meV left. The size correction (after Kumagai and Oba) uses a static permittivity of 19 to 26 by axis.", "At a charge of 0 or above, the vacancy's holes can bond the anions around it in many ways. So further starting structures brought those anions together, or moved one towards the empty site. The most promising new structures, if any, were also relaxed in r²SCAN, and count where it finds them clearly lower. A still lower one isn't ruled out.", "Each charge's spin was chosen at a k-point that splits degenerate levels, and in PBEsol unless another came close there, so a higher one may be the true one. Only the nearest neighbours are listed, so longer bonds may be left out.", "The remaining notes are on the crystal's structure and ground state.", "The gap in r²SCAN is typically 20 to 30% too narrow, by our tests."], "caution": "Some of these results are doubtful; see the notes after them.", "structure": {"origin_choice": 2, "cell": {"a": 7.89, "b": 11.363, "c": 20.414}, "sites": [["Ba", "16g", 0.125, 0.125, 0.2938], ["Ba", "16g", 0.125, 0.125, 0.4749], ["Mg", "8a", 0.125, 0.125, 0.125], ["Si", "16e", 0.4671, 0.125, 0.125], ["N", "16f", 0.125, 0.5099, 0.125], ["N", "32h", 0.0855, 0.3705, 0.4431]], "relaxed_in": "r²SCAN", "starting_structure": "a calculated one from the Materials Project"}, "values": {"host_band_gap_eV": 2.56, "stable_charges": null, "transition_levels": [{"charges": "+3/+2", "above_valence_band_eV": null, "below_conduction_band_eV": null}, {"charges": "+2/0", "above_valence_band_eV": null, "below_conduction_band_eV": null}, {"charges": "0/-1", "above_valence_band_eV": 0.71, "below_conduction_band_eV": 1.85}, {"charges": "-1/-2", "above_valence_band_eV": 0.96, "below_conduction_band_eV": 1.59}]}, "ground_state": {"method": "r²SCAN", "program": "our DFT code", "energy_above_hull_meV_per_atom": 0, "magnetic_order": "none"}, "notes_on_the_results": {"notes": ["VASP then ran HSE06 on eight of the defect's structures and on the perfect cell, with the atoms held. Those are the states that were stable in r²SCAN or might become so, and the hybrid hasn't tested any other charge. The valence-band top is the perfect cell's highest level, moved by r²SCAN's step from its k-point to the true top, and the gap of 2.6 eV is HSE06's by our DFT code.", "The study in r²SCAN has these doubts. The closed shell at a charge of +2 came out unstable beside a stable open one, from whose structure it wasn't started. So a lower form or spin of it may have been missed, and its energy and levels aren't settled. With the Fermi level at the valence-band top, Si on Mg's site and a distant vacancy of Si together cost 1.2 eV less, so there this vacancy may turn into such a pair. The hybrid ran only on its structures, so a level beside a charge of +2 isn't settled here either.", "As the Fermi level rises through the gap, the defect's charge seems to go from +3 to +2, then 0, then −1, then −2. (+3/+2) isn't settled, and came out 0.61 eV above the valence-band top and 1.94 eV below the conduction-band bottom. (+2/0) isn't settled, and came out 0.61 eV above the valence-band top and 1.94 eV below the conduction-band bottom. It takes more than one electron at once (negative U), and there the charge +1 lies 0.28 eV higher. (0/−1) lies 0.71 eV above the valence-band top and 1.85 eV below the conduction-band bottom. (−1/−2) lies 0.96 eV above the valence-band top and 1.59 eV below the conduction-band bottom.", "Counting from the valence-band top, the study from r²SCAN's energies, in the same gap, has (+3/0) at 0.54 eV; (0/−1) at 0.76 eV; (−1/−2) at 1.19 eV. Not all of that study's levels are settled.", "At a charge of −2, its 4 nearest N (at first 2.17 Å away) move about 0.25 Å outwards. At a charge of −1, with one unpaired electron and 65% of the atoms' spin on two N, its 4 nearest N (at first 2.17 Å away) move about 0.2 Å outwards. At a charge of 0, with two unpaired electrons and 79% of the atoms' spin on four N, its 4 nearest N (at first 2.17 Å away) move about 0.2 Å outwards. At a charge of +2, one N atom nearby moves 2.3 Å, into the empty site, and then has 1 N at 1.26 Å. At a charge of +3, with one unpaired electron and 83% of the atoms' spin on two N, one N atom nearby moves 2.2 Å, into the empty site, and then has 1 N at 1.20 Å.", "At a charge of +3, HSE06 leaves a force of 1.4 eV/Å, net of any in the perfect cell, on an atom, so that state might gain up to some tenths of an eV by relaxing.", "HSE06 often makes so wide a gap too narrow, by a few tenths of an eV or, in the widest, by over 2 eV, so levels may lie further from one edge or both than is given, and one just inside the true gap may be missed."]}, "run_times": {"this_property": ["Our DFT code, r²SCAN single point (26 atoms, 24 k-points): 19 s on 4 vCPUs (AMD EPYC).", "Our DFT code, HSE06 single point with band energies (26 atoms, 24 k-points, bands at 3 k-points): 3.1 min on 16 vCPUs (AMD EPYC).", "Our DFT code, r²SCAN single point with band energies (26 atoms, 63 k-points, bands at 4 k-points): 8 s on 16 vCPUs (AMD EPYC).", "Our DFT code, r²SCAN DFPT Γ-point phonons, permittivity and Born charges with their ground state (26 atoms, 45 k-points, further k-points of its own for the field's response): 74 s on 16 vCPUs (AMD EPYC).", "pydefect, finite-size charge corrections, 39 runs: 2 to 5 s each on 4 vCPUs, summing to 1.7 min.", "Its runs, timed or not, include those on the perfect crystal, and the semilocal search for the defect's structures."]}}